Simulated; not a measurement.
{"formula": "Ni3S2", "space_group": "R32", "property": "sound speeds, the Debye temperature, and rough estimates of the thermal conductivity", "method": {"name": "Christoffel's equation for sound, starting from the crystal as relaxed in MS2", "program": "VASP 6.6.1", "run_in": "MS2", "by_quantity": ["Debye temperature, longitudinal speed of sound, transverse speed of sound: MS2, from the elastic constants"], "in_general": "The elastic constants, from strained cells in the ground state's own method, give the speeds and the Debye temperature. Cahill's model gives the conductivity of a glass, and Slack's formula a rough one for the crystal, with no scattering calculated and the anharmonicity guessed from Poisson's ratio. In our test on 51 measured crystals, with r²SCAN's elastic constants, Slack's was typically off by a factor of 2.6, either way. The ground state's own program gives the stresses. Our own scripts fit the elastic constants to them, and apply the published formulas.", "caveats": ["The ground state's runs didn't search the filling of the open d or f shell, so a state of lower energy, perhaps with a gap, may have been missed.", "In our tests on magnetic metals, MS2's runs in VASP on one structure settled in states up to 0.17 eV per atom apart."]}, "values": {"longitudinal_sound_speed_of_a_polycrystal_in_km/s": 5.77, "shear_sound_speed_of_a_polycrystal_in_km/s": 3.15, "Debye_mean_of_the_sound_speeds_in_km/s": 3.5, "highest_sound_speed_in_any_direction_in_km/s": 6.22, "lowest_sound_speed_in_any_direction_in_km/s": 2.81, "acoustic_impedance_of_a_polycrystal_in_MRayl": 35.1, "Debye_temperature_from_the_elastic_constants_in_K": 442, "least_lattice_thermal_conductivity_at_300_K_by_Cahill's_model_in_W/(m_K)": 1.05, "lattice_thermal_conductivity_at_300_K_by_Slack's_formula_in_W/(m_K)": null}, "structure": {"cell": {"a": 5.695, "c": 7}, "sites": [["Ni", "9d", 0.7502, 0, 0], ["S", "6c", 0, 0, 0.2534]], "relaxed_in": "MS2", "starting_structure": "a measured one from the Crystallography Open Database"}, "notes_on_the_results": {"notes": ["Sound, from the elastic constants by VASP's MS2: in a polycrystal 5.77 km/s lengthwise and 3.15 in shear, from a bulk modulus of 122 GPa, a shear modulus of 60.4 GPa and a density of 6.08 g/cm³. Its acoustic impedance is 35.1 MRayl.", "The three waves' speeds in km/s are 5.96, 3.20 and 2.81 along a; 6.22, 2.83 and 2.83 along c. Over all directions they range from 2.81 to 6.22.", "Debye temperature: 442 K, from a mean speed of 3.50 km/s, which is over the single crystal's directions and weights the slowest waves most.", "Cahill's model gives 1.05 W/(m K) at 300 K for the conductivity that its lattice would have as a glass, which is roughly the least that it could have.", "In MS2 it is a metal, whose electrons carry and scatter heat, so Slack's estimate is left out."]}, "run_times": {"this_calculation": ["The learned potential PET-OMat, finite-difference Hessian to precondition DFT's relaxation, 5 runs (10 atoms): 7 to 8 s each on 4 vCPUs (AMD EPYC), summing to 36 s.", "VASP, MS2 relaxation in a fixed cell for the elastic constants, 5 runs (10 atoms, 10×10×10 k-mesh, spin-polarised): from 43 min (4 steps) to 1.8 h (7 steps) on 32 vCPUs, summing to 6.4 h.", "Together these used 204 vCPU-hours."]}}